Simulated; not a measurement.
{"formula": "Cu2SnS2", "space_group": "Pm", "property": "relaxed structure and formation energy", "method": {"name": "r²SCAN", "program": "dft", "known_error": "On compounds other than oxides and halides in our tests, it missed measured formation enthalpies by 0.06 eV per atom and volumes by 1.6% on average. Its competing phases and elements may have used any of our builds. Put on one zero, their energies agreed within 0.13 meV per atom in nine of ten, but about one magnetic run in fifty ended in another state."}, "notes": ["DFT took every step of the relaxation. No distortion of lower symmetry was looked for, except any that an order of spins or orbitals brings, so the crystal may be unstable against one.", "The values with spin–orbit coupling rest on a further run, with no atom moved. All the others leave it out.", "The hull is built from a list of measured and predicted phases of these elements, in the same method. Most of those were relaxed by a learned potential and then loosely by DFT, which in a few left the potential's cell as it was.", "In our tests the cohesive energies of 22 transition metals missed by 0.4 eV per atom on average, and a compound carries its elements' errors in proportion.", "A label such as Cu1 counts that element's sites, in the structure's order.", "The formation energy is relative to fcc Cu, grey Sn and orthorhombic S₈.", "Our list of phases has no other structure of this formula, so none was compared.", "r²SCAN puts Cu's and Ag's filled d levels too high, so such a compound's gap is typically 0.6 to 1.1 eV too narrow, and can close."], "caution": "Some of these results are doubtful; see the notes after them.", "values": {"formation_energy_eV_per_atom": -0.254, "energy_above_hull_meV_per_atom": 108, "cohesive_energy_eV_per_atom": 3.65, "band_gap_eV": 0.69, "gap_is_direct": false, "least_direct_gap_eV": 0.72, "density_g_per_cm3": 5.17, "volume_Å3_per_atom": 19.9, "magnetic_order": "none", "formation_energy_with_spin_orbit_eV_per_atom": -0.249, "band_gap_with_spin_orbit_eV": 0.66, "least_direct_gap_with_spin_orbit_eV": 0.71, "dimensions_of_bonding": 3, "is_polar": true, "nearest_neighbours_Å": {"Cu–S": 2.24, "Sn–S": 2.61}, "neighbours": {"Cu1": "4 S (1 at 2.25, 2 at 2.36 and 1 at 2.90 Å), 2 Cu at 2.67 Å and 2 Sn at 3.14 and 3.39 Å [CuS₄ tetrahedron, uneven bonds, angles 95 to 119°; 2 more Cu at 3.25 Å]", "Cu2": "3 S (2 at 2.24 and 1 at 2.27 Å) and 2 Cu at 2.67 Å [CuS₃ trigonal plane]", "Sn": "3 S (1 at 2.61 and 2 at 2.72 Å) and 2 Cu at 3.14 and 3.39 Å [SnS₃, with angles of 91 and 92°]", "S1": "4 Cu (2 at 2.24, 1 at 2.25 and 1 at 2.90 Å) and 1 Sn at 2.61 Å", "S2": "3 Cu (1 at 2.27 and 2 at 2.36 Å) and 2 Sn at 2.72 Å"}, "shortest_distances_of_other_pairs_Å": {"Sn–Sn": 3.87}, "lowest_mixture_of_other_formulas": [{"formula": "Cu3SnS4", "space_group": "I-42m", "share_of_atoms": 0.533, "formation_energy_eV_per_atom": -0.435, "structure_is_from": "Alexandria"}, {"formula": "SnS", "space_group": "Pnma", "share_of_atoms": 0.267, "formation_energy_eV_per_atom": -0.488, "structure_is_from": "the Materials Project"}, {"formula": "Cu", "share_of_atoms": 0.2}], "energy_above_that_mixture_meV_per_atom": 108}, "structure": {"cell": {"a": 4.289, "b": 3.869, "c": 6.351, "beta": 109.23}, "sites": [["Cu", "1a", 0, 0, 0], ["Cu", "1b", 0.359, 0.5, 0.9006], ["Sn", "1a", 0.6546, 0, 0.4091], ["S", "1a", 0.4754, 0, 0.7646], ["S", "1b", 0.2089, 0.5, 0.2111]], "relaxed_in": "r²SCAN", "before_relaxation": {"source": "a calculated one from the Alexandria database", "space_group": "Pm", "cell": {"a": 4.22, "b": 3.925, "c": 6.362, "beta": 109.18}, "sites": [["Cu", "1a", 0, 0, 0], ["Cu", "1b", 0.366, 0.5, 0.8933], ["Sn", "1a", 0.6807, 0, 0.3981], ["S", "1a", 0.4699, 0, 0.7517], ["S", "1b", 0.2134, 0.5, 0.207]]}}, "notes_on_the_results": {"notes": ["With a gap as narrow as this crystal's, r²SCAN can put the wrong valley lowest, as it does in Ge.", "Through its 4 S, Cu1 shares edges with 2 Cu and 1 Sn, and corners with 6 Cu (Cu–S–Cu 93 to 112°) and 4 Sn. Through its 3 S, Cu2 shares edges with 2 Cu, and corners with 4 Cu (Cu–S–Cu 93 to 119°) and 4 Sn. Through its 3 S, Sn shares an edge with 1 Cu, and corners with 8 Cu and 2 Sn (Sn–S–Sn 91°).", "Started from a learned potential's guess instead, DFT relaxes the crystal into another form, which isn't clearly lower.", "No moments survive from a start with parallel spins.", "The band gap is indirect, from Γ to a point near k = (0.01, 0, 0.12). At their nearest, the two edges' k-points lie 0.13 Å⁻¹ apart. The least direct gap lies at Γ. Here k is in the reciprocal axes of the conventional cell."]}, "run_times": {"relaxation_and_ground_state": ["The learned potential PET-MAD, first guess at the structure, which DFT may not use (5 atoms): 18 s on 4 vCPUs (Intel Xeon).", "r²SCAN single point, 8 runs (5 atoms): from 7 s (120 k-points) to 18 s (480 k-points) on 4 vCPUs (AMD EPYC), summing to 1.9 min.", "r²SCAN relaxation, 3 runs (5 atoms): from 11 s (90 k-points, 5 steps) to 20 s (200 k-points, 8 steps) on 4 vCPUs (AMD EPYC), summing to 48 s.", "r²SCAN single point with band energies, 2 runs (5 atoms, 216 k-points): 11 s (bands at 48 k-points) and 24 s (bands at 333 k-points) on 4 vCPUs (AMD EPYC).", "r²SCAN+SOC single point with band energies (5 atoms, 120 k-points, bands at 14 k-points): 16 s on 4 vCPUs (AMD EPYC).", "Together these used 15 vCPU-minutes."]}}